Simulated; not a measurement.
{"formula": "Ti3TaZn2", "space_group": "Pmmm", "property": "magnetic moments under pressure", "method": {"name": "r²SCAN, from cells of slightly less and more volume with the shape and atoms relaxed, at 0 K", "program": "dft", "known_error": "In our tests of r²SCAN on three strongly magnetic metals, the net moment's fall with pressure was within 12% of the measured one in two of them, but three times too small in YFe₂, and in 29 crystals whose d ln m/d ln V was 1 or more, another meta-GGA found no magnetic order in half, and typically differed by a factor of two in the rest."}, "notes": ["The values leave out spin–orbit coupling.", "The remaining notes are on the crystal's structure and ground state.", "r²SCAN can give a metal moments that are too large, or that the real one lacks, and can choose the wrong order."], "values": {"log_moment_slope_with_log_volume": 2.36, "hydrostatic_bulk_modulus_GPa": 123}, "structure": {"cell": {"a": 2.973, "b": 3.495, "c": 9.326}, "sites": [["Ti", "1a", 0, 0, 0], ["Ti", "2q", 0, 0, 0.3252], ["Ta", "1h", 0.5, 0.5, 0.5], ["Zn", "2t", 0.5, 0.5, 0.1652]], "relaxed_in": "r²SCAN", "starting_structure": "a calculated one from the Alexandria database"}, "ground_state": {"method": "r²SCAN", "program": "dft", "energy_above_hull_meV_per_atom": 36, "magnetic_order": "antiferromagnetic"}, "notes_on_the_results": {"notes": ["With 2% less and more volume (steps of 0.02 in ln V), and the shape and atoms relaxed, in the same magnetic order, the pressure changes by +2.57 and −2.36 GPa, which is a bulk modulus of 123 GPa. Each 1% of volume changes a by 0.36%, b by 0.17% and c by 0.47%.", "The integral of the spin density's size, which is 0.22 μB per atom, changes by −4.64% when squeezed and by +4.81% when stretched, so d ln m/d ln V is 2.36.", "The remaining notes are on the crystal's structure and ground state.", "The crystal's relaxation began in space group P4/mmm with 6 atoms in the primitive cell, and didn't keep that symmetry."]}, "run_times": {"this_property": ["r²SCAN relaxation in a fixed cell, 8 runs (12 atoms, 480 k-points, spin-polarised): from 40 s (1 step) to 1.7 min (4 steps) on 16 vCPUs (Intel Xeon), summing to 9.3 min."]}}